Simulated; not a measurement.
{"formula": "YScS3", "space_group": "Pnma", "property": "effective masses", "method": {"name": "r²SCAN without spin–orbit coupling or phonons, as the bare bands' conductivity masses, averaged over each edge's carriers at 300 K", "program": "The DFT code and BoltzTraP2 26.3.1", "known_error": "In our tests against HSE06 with spin–orbit coupling, r²SCAN's mean masses were 8% off for the electrons of 12 semiconductors and 13% off for the holes of nine, which were mostly too light."}, "notes": ["A carrier's mass is the harmonic mean over directions.", "The distance to the next band is the least at one k-point, among the states within 0.1 eV of the edge.", "Coordinates of k are in the reciprocal axes of the conventional cell.", "The remaining notes are on the crystal's structure and ground state.", "The gap in r²SCAN is typically 20 to 30% too narrow, by our tests."], "structure": {"cell": {"a": 7.006, "b": 9.522, "c": 6.385}, "sites": [["Y", "4c", 0.0998, 0.25, 0.4601], ["Sc", "4a", 0, 0, 0], ["S", "4c", 0.4518, 0.25, 0.6435], ["S", "8d", 0.1849, 0.5708, 0.6768]], "relaxed_in": "r²SCAN", "starting_structure": "a calculated one from the Materials Project"}, "values": {"electron_mass_mₑ": 1.4, "electron_masses_by_direction_mₑ": {"along c": 0.93, "along b": 1.4, "along a": 2.4}, "electron_density_of_states_mass_mₑ": 2.4, "effective_density_of_conduction_states_at_300_K_per_cm3": 9.4e+19, "conduction_bottom_at": "zone-boundary point k = (0.5, 0, 0.5)", "distance_to_the_next_conduction_band_eV": 0.0, "hole_mass_mₑ": 0.64, "hole_masses_by_direction_mₑ": {"along b": 0.29, "along c": 1.4, "along a": 2.0}, "hole_density_of_states_mass_mₑ": 0.86, "effective_density_of_valence_states_at_300_K_per_cm3": 2e+19, "valence_top_at": "Γ", "distance_to_the_next_valence_band_eV": 0.1}, "ground_state": {"method": "r²SCAN", "program": "dft", "energy_above_hull_meV_per_atom": 11, "magnetic_order": "none"}, "notes_on_the_results": {"notes": ["Two bands meet at the conduction bottom."]}, "run_times": {"this_property": ["r²SCAN single point with band energies, 2 runs (20 atoms, 24 k-points): 23 s (bands at 30 k-points) and 90 s (bands at 186 k-points) on 4 vCPUs (Intel Xeon).", "r²SCAN single point with band energies, 3 runs (20 atoms, 24 k-points): from 17 s (bands at 252 k-points) to 29 s (bands at 320 k-points) on 16 vCPUs, summing to 75 s.", "r²SCAN single point with band energies (20 atoms, 24 k-points, bands at 239 k-points): 3 s on one H100 GPU.", "BoltzTraP2, band interpolation and Boltzmann transport (20 atoms, 7 bands, 671 irreducible k-points): 13 s on 4 vCPUs (Intel Xeon).", "Together these used 28 vCPU-minutes and 3 s of an H100."]}}